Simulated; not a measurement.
{"step": "Ir(CH3NC(CH2)NCH3)(CO)2* → Ir(CO)2* + CH3NC(CH2)NCH3*", "face": "IrSi(011)", "about": "Part of a network of reactions for the thermal atomic layer deposition of IrSi on itself. The slab was cut from the crystal at rev-vdW-DF2's lattice (a = 5.556, b = 3.295, c = 6.265 Å), and is 7.4 Å thick, with its lowest 50% of atoms held and Si outermost. In rev-vdW-DF2 it had the lowest surface energy, by only 1 to 3%, of 38 endings of 9 low-index faces that aren't polar, each in its smallest cell, at chemical potentials midway between those of the film's equilibria with its two neighbouring solids. In rev-vdW-DF2's tests of this slab with Cl, CO and an adatom, a finer k-mesh than the energies' moved an energy of adsorption by up to 0.03 eV (1.6%), and more held layers by 0.07 eV (4.1%), where the percentages are of those energies' mean size.", "method": "Plane-wave PAW DFT in our DFT code. rev-vdW-DF2 made the structures and vibrations, from starts that learned potentials proposed, and r²SCAN+rVV10, optB88-vdW and RPBE are single points on those structures. optB88-vdW is close kin to rev-vdW-DF2, so their agreement shows little, and RPBE has no dispersion, so it binds large fragments too weakly. A star marks what is adsorbed. Each fragment is alone in its cell on a clean face, where a film that grows is crowded and rough. Energies are electronic, with no zero-point energy unless they say so. The slab is Ir48Si48, with its lowest 48 atoms held, in a cell of 1.57 nm² by 27.5 Å, with a dipole correction. Its k-mesh is 2×2 shifted for structures and 2×2 shifted for energies, which are extrapolated from a Gaussian smearing of 0.2 eV. Each energy had a search for lower electronic states. rev-vdW-DF2's also tested for a magnet, and the other methods have spin only where it found one. Wavenumbers are with the slab held still, so by the reduced mass the stretch of a bond to one of its atoms is too low, by up to about half where that atom is much the lighter. Reactants and products are each at their lowest found, and apart, from runs that aren't among those timed here. Atoms count as bonded within 1.22 times the sum of their covalent radii plus 0.1 Å, and hollows of different stacking aren't told apart.", "search": "The learned potential PET-MAD began 32 scans, and refined the lowest, which it also tried at 24 other places. Another learned potential climbed from 32 copies of the lowest tops. DFT tried 1 of the lowest paths, and a lower one may exist. Moves between sites and conformers are taken to be faster than the step. One calculator jumped between all these structures, which is the likely cause of any warning on its trajectory's energy.", "known_errors": ["Against 15 barriers of small molecules on Ru, Rh, Ir and NiAl, derived from measurements (three are those of functionals that match molecular beams, one of them RPBE), the mean absolute error was 0.41 eV (46% of the mean size) in rev-vdW-DF2, 0.50 (55%) in r²SCAN+rVV10, 0.35 (39%) in optB88-vdW and 0.16 (18%) in RPBE. On average rev-vdW-DF2 put the 7 from the gas 0.56 eV (77%) too low, the 5 splittings on the surface 0.29 eV (31%) too low and the 3 recombinations 0.28 eV (22%) too high. In rev-vdW-DF2, 29 differences between them of over 0.2 eV (0.87 on average) were 58% off, and 86% had the right sign. So rev-vdW-DF2 missed our pass mark (0.2 eV and 25%, with differences under 50% off and 85% right in sign). RPBE met it. Trends between faces are barely tested. No measured case had a halogen, a precursor or a large ligand, or was on Mo or a silicide.", "In all 26 whole reactions that were checked against tabulated enthalpies (of metal halides, carbonyls and RuO₄), all four methods put the way from the gaseous precursor to the film too far uphill, by a mean 1.6 to 1.9 eV a molecule (47% to 57% of the mean size). Their spread doesn't show this error, and how it's shared among the steps is unknown.", "A random 162 steps were searched again on PET-MAD alone, about three times as hard and from another seed. In rev-vdW-DF2 its top was over 0.1 eV lower (about 14% of a typical barrier) in 24, and that much higher in 11. Only 10 of the lower ones were converged saddles that lead to the products, and those were at most 0.5 eV lower.", "As a test of the program alone, VASP made r²SCAN+rVV10 single points on the same structures for 1099 steps of smaller fragments without spin. Its barriers differed from our DFT code's by a mean 0.004 eV (0.6% of their mean size), and by at most 0.03."], "outcome": "The top is a saddle that was converged on DFT's forces, with a negative curvature along its mode. DFT relaxations from its two sides gave the structures before and after it. Those could stop at 0.05 eV/Å, so either may be a shelf and no true minimum.", "top_above_the_reactants_eV": {"rev-vdW-DF2": 0.56, "r²SCAN+rVV10": 0.59, "optB88-vdW": 0.5, "RPBE": 0.33, "range": "0.26 eV, 53% of their mean size (0.09 eV without RPBE)"}, "reaction_energy_eV": {"rev-vdW-DF2": -0.37, "r²SCAN+rVV10": -0.43, "optB88-vdW": -0.37, "RPBE": -0.49, "range": "0.12 eV, 29% of their mean size (0.06 eV without RPBE)", "signs": "agree"}, "rates": {"about": "By transition-state theory, at kT/h over the highest in free energy of the top and the two sides, with no tunnelling, diffusion or count of equivalent paths. Where two fragments meet, a constant is per site, and is to be multiplied by both coverages. The adsorbate's atoms vibrate harmonically on a rigid slab, with imaginary modes and those under 50 cm⁻¹ raised to that, which understates the entropy of what is loosely bound.", "°C": [200, 300, 400], "forward": {"rev-vdW-DF2_zero_point_change_to_the_top_eV": -0.04, "rev-vdW-DF2_prefactor_over_the_top_at_300_°C_per_s": "9.0e+12", "log10_rate_constant_per_s": {"rev-vdW-DF2": [7.3, 8.3, 9.1], "r²SCAN+rVV10": [7.0, 8.1, 8.8], "optB88-vdW": [8.0, 8.9, 9.5], "RPBE": [9.8, 10.4, 10.8], "range": [2.8, 2.3, 2.0], "range_without_RPBE": [1.0, 0.8, 0.7]}}, "backward": {"rev-vdW-DF2_zero_point_change_to_the_top_eV": -0.03, "rev-vdW-DF2_prefactor_over_the_top_at_300_°C_per_s": "9.8e+11", "log10_rate_constant_per_s": {"rev-vdW-DF2": [2.3, 4.0, 5.2], "r²SCAN+rVV10": [1.4, 3.3, 4.6], "optB88-vdW": [3.1, 4.6, 5.7], "RPBE": [3.5, 5.0, 6.1], "range": [2.1, 1.7, 1.5], "range_without_RPBE": [1.7, 1.3, 1.1]}}}, "in_rev-vdW-DF2": {"apart": {"Ir(CH3NC(CH2)NCH3)(CO)2*": "Ir to 3 Ir and 2 Si; C to 1 Si; N to 1 Si; C to 1 Ir", "Ir(CO)2*": "Ir to 4 Ir and 2 Si", "CH3NC(CH2)NCH3*": "C to 1 Ir; N to 1 Si (×2)"}, "along_the_path": {"before": {"eV_against_the_top_on_the_structures_mesh": -0.41, "parting_Ir1–N6_Å": 2.19, "bonded": "Ir to 2 Ir and 2 Si; C to 1 Si; N to 1 Si; C to 1 Ir"}, "top": {"eV_against_the_top_on_the_structures_mesh": 0.0, "parting_Ir1–N6_Å": 2.95, "bonded": "Ir to 3 Ir and 2 Si; C to 1 Si; N to 1 Si; C to 1 Ir"}, "after": {"eV_against_the_top_on_the_structures_mesh": -0.54, "parting_Ir1–N6_Å": 4.63, "bonded": "Ir to 4 Ir and 2 Si; C to 1 Si; N to 1 Si"}}, "at_the_top": {"bonds_to_the_slab_Å": {"Ir1–Si(s)": [2.31, 2.75], "Ir1–Ir(s)": [2.77, 2.9, 3.01], "C2–Si(s)": [1.94], "N11–Si(s)": [1.77], "C18–Ir(s)": [2.12]}, "own_bonds_Å": {"C2–C5": 1.5, "C5–N6": 1.29, "N6–C7": 1.45, "C5–N11": 1.43, "N11–C12": 1.47, "Ir1–C16": 1.85, "C16–O17": 1.16, "Ir1–C18": 1.99, "C18–O19": 1.19}, "bader_charge_e": -1.82, "bader_charges_e": {"Ir1": -0.09, "C2": -0.6, "C5": 0.98, "N6": -1.09, "C7": 0.33, "N11": -1.4, "C12": 0.33, "C16": 0.95, "O17": -1.11, "C18": 0.8, "O19": -1.11}, "work_function_eV": {"clean": 4.95, "with_it": 5.01}, "d_band_centre_of_the_bonded_atoms_when_clean_eV": -2.12, "largest_move_of_a_slab_atom_Å": 0.33, "wavenumbers_cm-1": "64i 58 63 67 85 96 109 121 133 142 171 190 196 218 232 270 364 377 399 423 460 461 468 476 514 545 620 696 723 812 973 1036 1054 1064 1079 1095 1115 1169 1199 1371 1384 1397 1427 1437 1458 1459 1564 1767 1987 2885 2933 2945 2952 2996 3017 3018 3031", "structure_Å": "Ir1 0.00 0.00 1.13; C2 -4.49 -0.77 2.04; H3 -4.58 -1.62 2.73; H4 -5.42 -0.19 2.07; C5 -3.31 0.10 2.38; N6 -2.26 -0.33 2.99; C7 -2.23 -1.71 3.46; H8 -3.10 -1.95 4.10; H9 -1.33 -1.87 4.06; H10 -2.21 -2.43 2.62; N11 -3.35 1.47 1.98; C12 -2.85 2.43 2.97; H13 -1.83 2.19 3.31; H14 -3.52 2.45 3.84; H15 -2.84 3.43 2.51; C16 0.61 -0.57 2.78; O17 1.04 -0.86 3.82; C18 0.14 1.96 1.44; O19 0.55 2.76 2.22; Si(s) -0.18 0.00 -1.62; Ir(s) 1.88 1.15 -0.92; Ir(s) -0.44 -2.24 -0.66; Ir(s) -0.78 2.13 -0.46; Si(s) 1.69 -1.15 0.06; Si(s) -4.38 -1.39 0.21; Si(s) -3.15 1.80 0.25"}}, "run_times": ["a search for a fragment's poses with the learned potential PET-MAD (115 atoms): 1,034 s on 16 vCPUs (Intel Xeon).", "a search for a step's saddles with the learned potential PET-MAD (115 atoms): 1,649 s on 16 vCPUs (AMD EPYC).", "rev-vdW-DF2 search for a saddle and its ends in our DFT code, with the learned potential PET-MAD choosing the steps (115 atoms): 821 s on 16 vCPUs (AMD EPYC).", "rev-vdW-DF2 relaxation of a slab in our DFT code (96 atoms): 55 s on 16 vCPUs (AMD EPYC).", "rev-vdW-DF2 single point on a slab in our DFT code, with a search for lower electronic states, 3 runs (96 to 115 atoms): 26 to 582 s each on 16 vCPUs (AMD EPYC, Intel Xeon).", "r²SCAN+rVV10 single point on a slab in our DFT code, with a search for lower electronic states, 2 runs (96 to 115 atoms): 161 to 295 s each on 16 vCPUs (AMD EPYC, Intel Xeon).", "optB88-vdW single point on a slab in our DFT code, with a search for lower electronic states, 2 runs (96 to 115 atoms): 31 to 66 s each on 16 vCPUs (AMD EPYC).", "RPBE single point on a slab in our DFT code, with a search for lower electronic states, 2 runs (96 to 115 atoms): 26 to 100 s each on 16 vCPUs (AMD EPYC, Intel Xeon).", "searches for saddles and their ends with a learned potential, and not DFT (115 atoms): 48 s on one shared H100.", "rev-vdW-DF2 force constants of an adsorbate by finite differences in our DFT code, 4 runs (115 atoms): 711 to 1,535 s each on 16 vCPUs (AMD EPYC, Intel Xeon)."]}